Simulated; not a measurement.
{"material": "amorphous Si₇₈H₂₂ at 2.140 g/cm³", "nominal_atomic_percent": {"H": 22.0, "Si": 78.0}, "how_its_cells_were_made": "Learned potentials (NEPs) cooled 6 melts of about 118 atoms (starting temperature 2000 to 2300 K) at 4.6 to 290 K/ps, at the stated density. Of several coolings of each, the amorphous one of lowest energy was annealed by the learned potential PET-MAD. The amorphous ones were 6 from NEP89. VASP, in r²SCAN+rVV10 without spin, then relaxed each glass's atoms at 0 K. Springs hindered gas molecules from forming while it was hot. The density is an input. So fast a quench leaves far more dangling bonds than a real film has, and the composition may really crystallise or unmix.", "cells": 6, "density": {"method": "It's an input.", "g_per_cm3": 2.14}, "pressure": {"method": "The static pressure at that density, in r²SCAN+rVV10 by our DFT code.", "known_error": "It was within 1.5 GPa of VASP's in 19 films. It depends on the quench, and isn't a prediction of a deposited film's stress.", "gpa": 2.5}, "thermal_conductivity": {"method": "Calculated by the harmonic theory of Allen and Feldman, in r²SCAN+rVV10 without spin, by our plane-wave PAW DFT code. That relaxed each cell's atoms again at its volume, to 0.003 eV/Å, and found its force constants by perturbation theory, at 500 eV and the k-point (¼, ¼, ¼). They were interpolated to 4×4×4 wavevectors, with the long-ranged forces of the Born charges. Those forces are left out in cells 1 and 2, where the filled and empty levels at that k-point, which may be a defect's, lie within 0.5 eV, and the levels there are smeared by 0.05 eV. A mode's diffusivity sums its couplings to the others by the heat flux, and we gave that sum's delta function a Gaussian's standard deviation of 1.1 to 1.2 meV, which is four spacings of the lower half of the modes. The modes have Bose–Einstein statistics, and the structure is frozen at every temperature. Anharmonicity, the long free paths of sound waves, any electrons' heat and a film's interfaces are left out.", "known_error": "It failed its check, and can read far too low. For 17 films of silicon nitride, silicon and carbon at room temperature, it gave a median 0.7 of the measured value, and 0.4 to 1.0 for eight in ten. It told them apart no better than one constant does. Hydrogenated silicon came out at a third of the measured value, and a bulk diamond-like carbon at under a tenth. Three carbon films read 0.8 to 1.5 at room temperature, and 0.4 to 0.9 at 100 K.", "numerical_tests": "In tests on ten networks' cells, more k-points moved the value at 300 K by 1% or less, and the Born charges' forces by up to 3%. Twice the atoms raised silicon's by 11%. VASP's force constants, with our own sum, agreed within about 1% in one cell.", "cautions": ["Some of these results are doubtful; see the notes after them."], "at_300_k_w_per_m_k": 0.595, "its_standard_error_over_the_cells": 0.009, "by_cell_at_300_k_w_per_m_k": {"1": 0.588, "2": 0.586, "3": 0.565, "4": 0.629, "5": 0.596, "6": 0.608}, "thermal_diffusivity_at_300_k_mm2_per_s": 0.35, "by_temperature_w_per_m_k": {"100 K": 0.365, "150 K": 0.47, "200 K": 0.533, "250 K": 0.571, "300 K": 0.595, "400 K": 0.623, "500 K": 0.637, "600 K": 0.645}, "notes_on_the_results": {"cautions": ["In cells 1, 4 and 5, halving or doubling the Gaussian changes the value at 100 K by 11 to 12%."]}}, "minimum_thermal_conductivity": {"method": "Cahill and Pohl's formula, for comparison, with the speeds of sound from Voigt's averages of VASP's r²SCAN+rVV10 elastic constants. For those a learned potential proposed how the ions follow a strain.", "known_error": "For 17 films, the value at 300 K was a median 0.75 of the measured one, and 0.55 to 1.5 for eight in ten. It told them apart no better than one constant does.", "longitudinal_and_transverse_speeds_km_per_s": [7.14, 4.09], "at_300_k_w_per_m_k": 1.1, "at_high_temperature_w_per_m_k": 1.3}, "thermodynamics": {"method": "Our harmonic sums over the same r²SCAN+rVV10 modes of our DFT code, at constant volume.", "known_error": "They weren't checked against measurements. They leave out anharmonicity, expansion, the glass transition and the configurational entropy.", "heat_capacity_j_per_g_k": {"100 K": 0.308, "150 K": 0.479, "200 K": 0.618, "250 K": 0.721, "300 K": 0.795, "400 K": 0.888, "500 K": 0.943, "600 K": 0.98}, "vibrational_entropy_at_300_k_j_per_k_and_mole_of_atoms": 17.5, "zero_point_energy_mev_per_atom": 92.0}, "vibrations": {"method": "Our sums over the same harmonic r²SCAN+rVV10 modes and Allen–Feldman diffusivities of our DFT code, with the cells pooled. A participation ratio is 1 where all atoms share a mode's energy equally.", "known_error": "They weren't checked against measurements. In four cells of various glasses, VASP's wavenumbers agreed within about 5 cm⁻¹ (root mean square). So small a cell describes the lowest band poorly, and overstates a localised mode's participation ratio.", "columns": ["per cent of the modes", "their mean diffusivity in mm²/s", "per cent of the conductivity at 300 K", "their mean participation ratio at Γ", "per cent of the infrared intensity at Γ, by the Born charges of cells 3, 4, 5 and 6"], "by_wavenumber_per_cm": {"0 to 100": [5.0, 1.057, 21.4, 0.39, 0.7], "100 to 200": [22.7, 0.501, 44.2, 0.46, 2.4], "200 to 300": [8.7, 0.439, 13.7, 0.34, 1.6], "300 to 400": [12.1, 0.281, 11.0, 0.37, 2.3], "400 to 500": [21.2, 0.128, 7.6, 0.32, 3.6], "500 to 600": [12.6, 0.051, 1.6, 0.15, 12.2], "600 to 700": [7.0, 0.036, 0.5, 0.05, 31.5], "700 to 800": [2.2, 0.014, 0.1, 0.03, 8.1], "800 to 900": [0.9, 0.003, 0.0, 0.02, 4.0], "900 to 1000": [0.2, 0.0, 0.0, 0.03, 0.6], "1400 to 1500": [0.1, 0.004, 0.0, 0.01, 3.1], "2000 to 2100": [0.8, 0.002, 0.0, 0.01, 5.7], "2100 to 2200": [5.2, 0.004, 0.0, 0.02, 16.8], "2200 to 2300": [1.1, 0.002, 0.0, 0.01, 1.8]}}, "dielectric_response": {"method": "Perturbation theory in r²SCAN+rVV10 by our DFT code, on a shifted 2×2×2 mesh, with the ions' part from the harmonic modes at Γ. One soft mode can dominate that part in a cell, so these are medians over cells 3, 4, 5 and 6.", "known_error": "These weren't checked against measurements, and defect levels in a quenched cell's gap can inflate them. In 16 cells the electronic constant was a median 7% above that of a method in VASP, and the static one 11%.", "electronic_dielectric_constant": 13.2, "static_dielectric_constant": 14.9, "mean_born_charges_e": {"H": -0.63, "Si": 0.18}}, "run_times": ["r²SCAN+rVV10 relaxation, perturbation theory and Allen–Feldman sums in our DFT code, 2 runs (118 atoms): 1,569 to 1,653 s each on 16 vCPUs (AMD EPYC).", "r²SCAN+rVV10 relaxation, perturbation theory with a field and Allen–Feldman sums in our DFT code, 4 runs (118 to 119 atoms): 1,788 to 2,119 s each on 16 vCPUs (AMD EPYC)."]}